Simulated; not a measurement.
{"formula": "HfTiO4", "space_group": "I4_1/a", "property": "lattice thermal conductivity", "of": {"temperature_K": 300}, "method": {"name": "harmonic phonons by finite displacements in r²SCAN", "program": "Our DFT code for the forces and phonopy 4.13 for the interpolation, with our own scripts for the force constants and sums", "known_error": "In our tests of r²SCAN, 11 of 136 crystals with a measured structure had an imaginary mode, and in 7 crystals whose lowest mode was at 20i to 73i cm⁻¹, VASP's lay within 9 cm⁻¹ of it."}, "notes": ["Wavevectors q are in the reciprocal axes of the conventional cell.", "The values leave out spin–orbit coupling.", "The remaining notes are on the crystal's structure and ground state.", "In a wide-gap oxide of Ti, V, Nb, Ta, Mo or W, the gap in r²SCAN is typically 0 to 15% below the measured edge of absorption, by our tests."], "values": {"conductivity_W_per_m_K": null}, "structure": {"origin_choice": 2, "cell": {"a": 4.944, "c": 10.421}, "sites": [["Hf", "4a", 0, 0.25, 0.125], ["Ti", "4b", 0, 0.25, 0.625], ["O", "16f", 0.1862, 0.0172, 0.2885]], "relaxed_in": "r²SCAN", "starting_structure": "a calculated one from the Alexandria database"}, "ground_state": {"method": "r²SCAN", "program": "our DFT code", "energy_above_hull_meV_per_atom": 19, "magnetic_order": "none"}, "notes_on_the_results": {"notes": ["No conductivity was calculated, since the Boltzmann equation needs every phonon to be real.", "There are imaginary modes at 1 of the 4 wavevectors that were calculated. The lowest calculated mode is 34i cm⁻¹ at q = (1/2, 0, 1/2). It has 42% of its kinetic energy on Hf, 36% on O and 23% on Ti, and moves the atoms mostly perpendicular to c. O moves furthest. So the crystal would distort at 0 K, unless zero-point motion prevents it. Heat can make such a structure stable, which harmonic phonons can't show. The interpolation between the waves goes down to 51i cm⁻¹, which may be its own error."]}, "run_times": {"this_property": ["Our DFT code, r²SCAN single point, 11 runs (12 atoms, 128 k-points): 9 to 25 s each on 4 vCPUs (AMD EPYC), summing to 3.8 min.", "Our DFT code, r²SCAN single point, 32 runs (24 atoms, 64 k-points): 15 to 35 s each on 16 vCPUs (AMD EPYC), summing to 11 min.", "Our DFT code, r²SCAN DFPT permittivity and Born charges with their ground state (12 atoms, 75 k-points, further k-points of its own for the field's response): 7 s on 16 vCPUs (AMD EPYC).", "phonopy, phonon spectrum and thermal properties from given force constants (12 atoms): 7 s on 4 vCPUs (AMD EPYC).", "phonopy, phonon density of states from given force constants (12 atoms): 4 s on 4 vCPUs (AMD EPYC).", "Together these used 3.2 vCPU-hours."]}}